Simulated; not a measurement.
{"series": "Core-level shifts of the host's atoms around a guest on a site of Ga next to O on a site of As in zinc-blende GaAs", "what_changes": "the guest and the charge, and with them at times the shape or the kind of site", "about": "These values are gathered from the members' own records, and the series may have further members that aren't given here. A pair of members is compared in the methods that have both. The methods disagree on it if two put it in opposite orders, each by more than any stated margin, and it's otherwise too close to tell if one is within that margin. Signs are counted likewise. A percentage is null where the mean size is within the margin. Agreement between methods doesn't show that they're right.", "quantities": [{"quantity": "the Ga 2p shift of the defect's own Ga, or else of the one whose bonds it changes most, or if our count of bonds finds none, of the one within 5.5 Å that has the largest initial-state shift, against its own site in the perfect crystal (or, if it's on none, the mean of the sites), in eV", "methods_and_checks": ["Each is a ΔSCF shift in VASP, with a whole core hole, on r²SCAN's structure in a cell of 216 sites, and is positive for a higher binding energy. A small v is a vacancy. This method missed its lab check: r²SCAN's shifts of hosts' atoms were a mean 56% off those measured for the same bonds at surfaces, at interfaces and in films, mostly too large at charged defects and too small at neutral ones, and its shifts of guests were 89% off. That of Si–H in silicon had the wrong sign, and no metal's line was checked. With one k-point, atoms that should be alike beside a deep defect in silicon can differ in their places and shifts, and the most shifted of them is the one given. This host's narrow gap probably gives it the same error."], "members": [{"member": "B_Ga–O_As(+1)", "note": "The Ga is on or near a site of its own, 2.0 Å from the nearest part of the defect, and has 1 O at 1.99 Å and 3 As at 2.42 to 2.55 Å. r²SCAN gives the Ga with one O at GaAs's neutral interstitial O a 2p shift of −0.21 eV, but the 3d shifts measured at oxidised GaAs have the other sign, at +0.45 and +1.0 eV (Landgren 1984, 10.1116/1.582823). That isn't in the lab check's score, as the number of O on those Ga is unsure.", "r²SCAN": 0.63, "HSE06": 0.65, "PBEsol": 0.56}, {"member": "B_Ga–O_As(-1)", "note": "The Ga is on or near a site of its own, 2.0 Å from the nearest part of the defect, and has 1 O at 1.97 Å and 3 As at 2.42 to 2.55 Å. r²SCAN gives the Ga with one O at GaAs's neutral interstitial O a 2p shift of −0.21 eV, but the 3d shifts measured at oxidised GaAs have the other sign, at +0.45 and +1.0 eV (Landgren 1984, 10.1116/1.582823). That isn't in the lab check's score, as the number of O on those Ga is unsure.", "r²SCAN": 0.24, "HSE06": 0.26, "PBEsol": 0.19}], "agreement": {"margin": 0.1, "all methods": {"on_each_member's_sign": {"agree": 2, "disagree": 0}, "on_each_pair's_order": {"agree": 1, "disagree": 0}}, "HSE06 against r²SCAN": {"on_each_member's_sign": {"agree": 2, "disagree": 0}, "on_each_pair's_order": {"agree": 1, "disagree": 0}, "mean_difference": 0.02, "mean_absolute_difference_as_percent_of_the_mean_size": 4.6, "mean_absolute_difference_in_changes_between_members_as_percent_of_their_mean_size": 0.0}, "PBEsol against r²SCAN": {"on_each_member's_sign": {"agree": 2, "disagree": 0}, "on_each_pair's_order": {"agree": 1, "disagree": 0}, "mean_difference": -0.06, "mean_absolute_difference_as_percent_of_the_mean_size": 13.8, "mean_absolute_difference_in_changes_between_members_as_percent_of_their_mean_size": 5.1}}}, {"quantity": "the As 3d shift of any As that is bonded to H, or else of the defect's own As, or else of the one whose bonds it changes most, or if our count of bonds finds none, of the one within 5.5 Å that has the largest initial-state shift, against its own site in the perfect crystal (or, if it's on none, the mean of the sites), in eV", "methods_and_checks": ["Each is a ΔSCF shift in VASP, with a whole core hole, on r²SCAN's structure in a cell of 216 sites, and is positive for a higher binding energy. A small v is a vacancy. This method missed its lab check: r²SCAN's shifts of hosts' atoms were a mean 56% off those measured for the same bonds at surfaces, at interfaces and in films, mostly too large at charged defects and too small at neutral ones, and its shifts of guests were 89% off. That of Si–H in silicon had the wrong sign, and no metal's line was checked. This PAW file for As freezes the shallow 3d shell that holds the hole, which can put its shifts off, above all beside O or F. With one k-point, atoms that should be alike beside a deep defect in silicon can differ in their places and shifts, and the most shifted of them is the one given. This host's narrow gap probably gives it the same error."], "members": [{"member": "Be_Ga–O_As(0)", "note": "The As is on or near a site of its own, 2.2 Å from the nearest part of the defect, and has 1 Be at 2.21 Å and 3 Ga at 2.45 to 2.46 Å.", "r²SCAN": -0.17, "HSE06": -0.17, "PBEsol": -0.16}, {"member": "Cu_Ga–O_As(-1)", "note": "The As is on or near a site of its own, 2.3 Å from the nearest part of the defect, and has 1 Cu at 2.30 Å and 3 Ga at 2.41 to 2.43 Å.", "r²SCAN": -0.7, "HSE06": -0.74, "PBEsol": -0.64}, {"member": "Mg_Ga–O_As(-2)", "note": "The As is on or near a site of its own, 2.7 Å from the nearest part of the defect, and has 3 Ga at 2.42 to 2.44 Å and 1 Mg at 2.69 Å.", "r²SCAN": -0.88, "HSE06": -0.9, "PBEsol": -0.81}, {"member": "Mg_Ga–O_As(0)", "note": "The As is on or near a site of its own, 2.6 Å from the nearest part of the defect, and has 3 Ga at 2.42 to 2.43 Å and 1 Mg at 2.60 Å.", "r²SCAN": -0.5, "HSE06": -0.5, "PBEsol": -0.45}], "agreement": {"margin": 0.1, "all methods": {"on_each_member's_sign": {"agree": 4, "disagree": 0}, "on_each_pair's_order": {"agree": 6, "disagree": 0}}, "HSE06 against r²SCAN": {"on_each_member's_sign": {"agree": 4, "disagree": 0}, "on_each_pair's_order": {"agree": 6, "disagree": 0}, "mean_difference": -0.015, "mean_absolute_difference_as_percent_of_the_mean_size": 2.7, "mean_absolute_difference_in_changes_between_members_as_percent_of_their_mean_size": 6.0}, "PBEsol against r²SCAN": {"on_each_member's_sign": {"agree": 4, "disagree": 0}, "on_each_pair's_order": {"agree": 6, "disagree": 0}, "mean_difference": 0.0475, "mean_absolute_difference_as_percent_of_the_mean_size": 8.4, "mean_absolute_difference_in_changes_between_members_as_percent_of_their_mean_size": 8.2}}}]}